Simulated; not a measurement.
{"formula": "Cu2MgRh4S8", "space_group": "R-3m", "property": "refractive index and optical absorption", "method": {"name": "r²SCAN by independent particles, moved to HSE06's gap, without excitons, local fields, phonons or spin–orbit coupling", "program": "dft"}, "notes": ["The onsets share the error of HSE06's gap. In our tests on 13 compounds of Ru, Rh or Os without moments, to which it gave under 2.3 eV, HSE06's gap was always wider than the measured one, by 0.35 eV on average.", "Coordinates of k are in the reciprocal axes of the conventional cell.", "The remaining notes are on the crystal's structure and ground state.", "r²SCAN puts Cu's and Ag's filled d levels too high, so such a compound's gap is typically 0.6 to 1.1 eV too narrow, and can close."], "caution": "Some of these results are doubtful; see the notes after them.", "structure": {"cell": {"a": 6.958, "c": 17.733}, "sites": [["Cu", "6c", 0, 0, 0.1402], ["Mg", "3a", 0, 0, 0], ["Rh", "3b", 0, 0, 0.5], ["Rh", "9e", 0.5, 0, 0], ["S", "6c", 0, 0, 0.2643], ["S", "18h", 0.1533, 0.8467, 0.5861]], "relaxed_in": "r²SCAN", "starting_structure": "a calculated one from the Materials Project"}, "values": {"refractive_index_at_long_wavelengths": 3.6, "electronic_permittivity": 12.9, "refractive_index_at_589_nm": 4.36, "refractive_index_at_589_nm_by_polarisation": {"across c": 4.16, "along c": 4.72}, "birefringence_at_long_wavelengths": 0.079, "birefringence_at_589_nm": 0.564, "abbe_number": null, "onset_of_direct_absorption_at_1_per_μm_eV": 1.34, "onset_above_band_gap_eV": 0.37, "onset_of_direct_absorption_at_10_per_μm_eV": 1.7, "direct_absorption_at_589_nm_per_μm": 25, "efficiency_of_an_ideal_solar_cell_0.5_μm_thick_by_direct_absorption_percent": 22.8}, "ground_state": {"method": "r²SCAN", "program": "dft", "energy_above_hull_meV_per_atom": 59, "magnetic_order": "none"}, "notes_on_the_results": {"notes": ["The shift to HSE06's gap, of 0.70 eV, is probably set by d or f levels. It would then be false for the other transitions, and this spectrum far from the real one.", "Every transition is moved up by 0.70 eV, which makes the least direct gap 1.12 eV, as in HSE06. The band gap in HSE06 is 0.97 eV, and without phonons nothing is absorbed between the two.", "The transition across r²SCAN's least direct gap, at the zone-boundary point k = (0, 0.5, 1), is forbidden or nearly so: its Kane energy 2|p|²/m is under 0.01 eV. The first transition at that point whose mean Kane energy is 1 eV or more lies 1.24 eV higher.", "Some polarisation reaches 1 per μm at 1.30 eV, and at 1.52 eV all of them do, a spread of 0.22 eV. By axis, it is first reached at 1.30 eV across c and 1.52 eV along c.", "Up to 8 eV, the mean ε₂, smoothed by 0.1 eV, has peaks of 15 at 3.4 eV and 8.0 at 6.3 eV.", "Light of 589 nm lies above the direct gap, so the index there is the real part of a complex one, which we haven't tested and which can change fast with the wavelength. The mean index doesn't rise from 656 nm to 486, where it is 4.38 and 4.09, so it has no Abbe number.", "Sunlight (AM1.5G) offers 50.1 mA/cm² above the band gap of 0.97 eV, of which a film 500 nm thick on a mirror, with no reflection at its front, absorbs 37.0 by direct transitions. With only the radiative loss of a perfect absorber with that gap, a film's efficiency would be 22.8%. That is as uncertain as the absorption near the edge.", "The shift exceeds the gap that it corrects, so the strength of the absorption near the edge is uncertain.", "The remaining notes are on the crystal's structure and ground state.", "Learned potentials relaxed some other structures of this formula and put them higher, and DFT didn't calculate them, so one may still be lower."], "on_the_method": {"known_error": "In our test on pyrite, in which so large a shift was set by d levels, this method put the edge of absorption over 1 eV too high."}}, "run_times": {"this_property": ["HSE06 single point with band energies (15 atoms, 4×4×4 k-mesh, bands at 1 k-point): 26 s on 16 vCPUs (AMD EPYC).", "HSE06 single point (15 atoms, 4×4×4 k-mesh): 26 s on 16 vCPUs (AMD EPYC).", "r²SCAN single point with independent-particle optics (15 atoms, 5×5×5 k-mesh, 153 bands, k·p interpolation between the k-points): 55 s on 4 vCPUs (AMD EPYC).", "r²SCAN single point with independent-particle optics (15 atoms, 5×5×5 k-mesh, 1 k-point for the optics, 39 empty bands): 20 s on 4 vCPUs (AMD EPYC).", "Together these used 19 vCPU-minutes."]}}